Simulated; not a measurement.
{"subject": "Diffusion of one In adatom on monolayer MoS₂", "series": ["Adatoms on monolayer MoS₂, in which the adatom changes", "In adatoms on free-standing monolayers, in which the monolayer changes"], "substrate": "The cell has Mo₁₆S₃₂ and one adatom, in 12.69 × 12.69 Å at 60°, and is 18.6 Å high. The sheet is free-standing, with no atom held, and its unstrained r²SCAN+rVV10 lattice constant is 3.172 Å. The clean slab was relaxed in each semilocal method, also from one random shake, which found nothing lower by over 0.02 eV.", "method": {"r²SCAN+rVV10": "Plane-wave PAW in the DFT code, with a cutoff of 450 eV (the middle of a smooth one), 2 × 2 k-points centred on Γ, Gaussian smearing of 0.01 eV extrapolated to zero, and a dipole correction. Spin is collinear, with a free moment. Each site and saddle is converged to 0.03 eV/Å on DFT's own forces, and each saddle's DFT curvature along its path is negative or nearly zero, unless a doubt says otherwise. Forces had an SCF tolerance of 1e-6 eV an atom, which is looser than the default. Each energy had the default, and the program's search for lower electronic states.", "rev-vdW-DF2": "Converged in the same way at its own lattice constant (-0.1%), with a cutoff of 420 eV. Its points began at r²SCAN+rVV10's, and it had no search of its own for other sites or paths.", "PBEsol": "Converged in the same way at its own lattice constant (-1.0%), with a cutoff of 420 eV. Its points began at r²SCAN+rVV10's, and it had no search of its own for other sites or paths.", "HSE06+D3(BJ)": "Single points on r²SCAN+rVV10's structures, at 420 eV, with the search for lower electronic states. D3 has its published weights, under which its coefficients can jump along a path, so the barriers are HSE06's without it. Only each route's highest saddle was repeated.", "search": "The learned potential PET-MAD-S v1.6.0, corrected to this case's 50 r²SCAN+rVV10 points, proposed the structures. From 6 unlike places it found 1 site and traced 1 path between sites. Exchange with the surface's atoms isn't covered. Every energy here is DFT's, but which sites a saddle joins, and the stability of each point in other directions, rest on that corrected potential.", "left_out": "The energies have no zero-point or thermal part, and no spin–orbit coupling. The cell is neutral, and the surface has no defects but those named."}, "known_errors": ["Against 87 measured barriers on flat faces, mostly of metals, r²SCAN+rVV10's median error is 26% (0.08 eV), more often too high than too low, which misses our mark of 20%. Between cases that share an adatom or a substrate and differ by over 0.1 eV, it has the right order in 169 of 186 pairs, with a mean error of 47% of the mean difference. The measurements have errors too, and those of different laboratories sometimes differ severalfold. Only 9 of them aren't on metals (Ge(001), Si(001), TiO2(110), graphene), and there the median error is 31% (0.09 eV), or 26% in PBEsol.", "Against 26 measured adsorption energies of metal atoms, nearly all on metals, r²SCAN+rVV10's median error is 26% (0.53 eV; always guessing the measured median gives 15%), and it binds too strongly in 21. That misses our mark of 10%.", "A harder search from other starts, begun on another potential, was made for 10 random cases of this sort. It changed 1 of 8 barriers by over 0.03 eV (+0.03 eV), and 1 more had a value in only one of the searches. Rearranged structures are only met by chance, and it met one over 0.1 eV below the usual search's lowest in none of those cases. In one its lowest site was 0.4 eV (15%) higher.", "In 5 random cases on sheets, a wider cell changed barriers by a mean of 0.01 eV (2% of their mean size) and at most 0.02 eV, and adsorption energies by a mean of 0.03 eV (1% of their mean size) and at most 0.08 eV. In 1 case the larger cell gave no barrier."], "meanings": "An adsorption energy is from the clean slab and the free atom, and is negative where the atom binds. A barrier for hopping is the highest saddle on the lowest route that was found from the adatom's lowest site to a copy of it, less that site's energy. A structure counts as rearranged, and not as a site, if an atom of the slab has left its place, or if the adatom lies over 2 Å below where it would touch the slab from above (by covalent radii).", "doubts": ["Some of these results are doubtful; see the notes after them."], "energies_eV": {"barrier for hopping, in the easiest direction": {"r²SCAN+rVV10": 0.11, "rev-vdW-DF2": 0.067, "PBEsol": 0.083, "HSE06": 0.129}, "adsorption energy": {"r²SCAN+rVV10": -1.342, "rev-vdW-DF2": -1.291, "PBEsol": -1.298, "HSE06+D3(BJ)": -1.59}}, "agreement_between_methods": ["The barrier for hopping spans 0.062 eV among these 4 methods, or 64% of their mean size.", "The adsorption energy spans 0.299 eV among these 4 methods, or 22% of their mean size.", "They agree on the sign of each energy that more than one of them gives."], "rates_per_second": {"about": "At 25, 100, 250 and 400 °C, for crossing one copy of that saddle from the site that its barrier counts from, by transition-state theory with no tunnelling or recrossing. Every method takes r²SCAN+rVV10's prefactors, which treat the adatom alone, on a held slab, as a quantum harmonic oscillator. The prefactors haven't been checked against measurements, and an error of 0.1 eV in a barrier changes a rate 49-fold at 25 °C and 5.6-fold at 400 °C.", "hopping, in the easiest direction": {"prefactor": "2.0e12, 2.0e12, 2.0e12, 2.0e12 (from vibrations of 1.4, 1.4 and 2.8 THz at the site, and 1.1 and 2.6 THz across the saddle)", "note": "The barrier is under 3 kT from 25 °C in rev-vdW-DF2, and from 100 °C in PBEsol, and from 250 °C in r²SCAN+rVV10 and HSE06. The motion is then no longer by separate hops, and the rate is only a scale.", "r²SCAN+rVV10": "2.7e10, 6.4e10, 1.7e11, 2.9e11", "rev-vdW-DF2": "1.4e11, 2.4e11, 4.4e11, 6.1e11", "PBEsol": "7.7e10, 1.5e11, 3.1e11, 4.7e11", "HSE06": "1.3e10, 3.5e10, 1.1e11, 2.1e11", "fastest_over_slowest": "11, 6.9, 4, 2.9"}}, "routes_in_r²SCAN+rVV10": {"barrier for hopping, in the easiest direction": "Routes of this height span the whole plane. On the corrected potential one of them has 1 move, of 3.2 Å, and advances by (-3.2, 0.0) Å."}, "sites_and_saddles_in_r²SCAN+rVV10": {"lowest site": {"place": "the site above Mo", "nearest_neighbours_A": "2 S at 2.86, 1 S at 2.87, 1 Mo at 3.73", "height_over_the_clean_slab's_outermost_atom_A": 2.18, "most_displaced_atom_of_the_slab": "S, by 0.03 Å", "adatom's_Bader_charge_e": 0.72, "adatom's_Hirshfeld_moment_muB": 0.02, "cell's_moment_muB": 1.0, "highest_filled_and_lowest_empty_level_at_the_sampled_k_points_from_the_vacuum_eV": {"HSE06+D3(BJ)": [-3.69, -3.36]}, "atoms_around_the_adatom_A": "In 0.00 0.00 0.00; S 1.61 0.93 -2.18; S -1.61 0.93 -2.18; S 0.00 -1.86 -2.18; Mo 0.00 0.00 -3.73; S 0.00 3.68 -2.17; S -3.19 -1.84 -2.17; S 3.19 -1.84 -2.17"}, "saddle of the hop": {"energy_over_the_lowest_site_eV": 0.11, "place": "a hexagon's centre", "nearest_neighbours_A": "1 S at 2.84, 2 S at 2.94", "height_over_the_clean_slab's_outermost_atom_A": 2.24, "most_displaced_atom_of_the_slab": "Mo, by 0.03 Å", "adatom's_Bader_charge_e": 0.72, "adatom's_Hirshfeld_moment_muB": 0.05, "cell's_moment_muB": 1.0, "highest_filled_and_lowest_empty_level_at_the_sampled_k_points_from_the_vacuum_eV": {"HSE06+D3(BJ)": [-3.61, -3.3]}, "adatom's_rough_share_of_the_motion_along_the_path": 0.95, "atoms_around_the_adatom_A": "In 0.00 0.00 0.00; S -1.50 -0.86 -2.26; S 1.69 -0.85 -2.24; S 0.10 1.90 -2.24; Mo 0.11 -1.78 -3.80; Mo -1.49 1.00 -3.80; S 0.10 -3.60 -2.24"}}, "clean_surface": {"band_edges_on_a_Γ_centred_3x3_mesh_from_the_vacuum_eV": {"r²SCAN+rVV10": [-6.16, -4.39], "HSE06+D3(BJ)": [-6.38, -4.23]}, "the_same_at_the_k_points_of_the_adatom's_runs,_which_can_miss_the_edges": {"r²SCAN+rVV10": [-6.16, -4.21], "HSE06+D3(BJ)": [-6.42, -4.01]}}, "free_atom": {"moment_muB": {"r²SCAN+rVV10": 1.0, "rev-vdW-DF2": 1.0, "PBEsol": 1.0, "HSE06+D3(BJ)": 1.0}}, "notes_on_the_results": {"doubts": ["At the saddle of the hop the curvature along the estimated path is +0.19 eV/Å² in r²SCAN+rVV10, so it may be a shallow dip beside a slightly higher saddle.", "In r²SCAN+rVV10 the lowest site and saddle of the hop have partly filled or nearly touching levels, so the energy and moment there may depend on the cell and the k-mesh, and no polaron was sought.", "For the saddle of the hop, the program warned in rev-vdW-DF2 that it couldn't confirm the electronic state as the lowest.", "For the lowest site and saddle of the hop, the program warned in HSE06+D3(BJ) that D3's coefficients switch near this geometry, which affects the adsorption energy."]}, "run_times": ["r²SCAN+rVV10 scan of a sheet's lattice constant in the DFT code (3 atoms): 13 s on 8 vCPUs (AMD EPYC).", "r²SCAN+rVV10 relaxation of a clean slab (48 atoms): 111 s on 16 vCPUs (AMD EPYC).", "search for sites and paths on the learned potential PET-MAD-S v1.6.0 (49 atoms): 53 s on 8 vCPUs (AMD EPYC).", "r²SCAN+rVV10 single points that steer the search in the DFT code, 3 runs (49 atoms): 70 to 116 s each on 16 vCPUs (AMD EPYC, Intel Xeon).", "search for sites and paths on the learned potential PET-MAD-S v1.6.0, corrected to the DFT points so far, 4 runs (49 atoms): 107 to 262 s each on 8 vCPUs (AMD EPYC).", "r²SCAN+rVV10 points that settle a minimum, and its search for lower states, in the DFT code, 2 runs (49 atoms): 273 to 925 s each on 16 vCPUs (AMD EPYC, Intel Xeon).", "r²SCAN+rVV10 points that settle a saddle, and its search for lower states, in the DFT code, 2 runs (49 atoms): 417 to 833 s each on 16 vCPUs (Intel Xeon).", "r²SCAN+rVV10 single point of a clean slab, with the search for lower states, in the DFT code (48 atoms): 105 s on 16 vCPUs (AMD EPYC).", "r²SCAN+rVV10 states of a free atom in the DFT code (1 atoms): 169 s on 8 vCPUs (AMD EPYC).", "r²SCAN+rVV10 single point of a clean slab, for its band edges, in the DFT code (48 atoms): 6 s on one H200.", "r²SCAN+rVV10 single points for the adatom's vibrations in the DFT code, 2 runs (49 atoms): 129 to 153 s each on 16 vCPUs (AMD EPYC).", "rev-vdW-DF2 scan of a sheet's lattice constant in the DFT code (3 atoms): 16 s on 8 vCPUs (AMD EPYC).", "rev-vdW-DF2 relaxation of a clean slab, 2 runs (48 atoms): 12 to 43 s each on 16 vCPUs (AMD EPYC).", "rev-vdW-DF2 single point of a clean slab, with the search for lower states, in the DFT code (48 atoms): 37 s on 16 vCPUs (AMD EPYC).", "rev-vdW-DF2 states of a free atom in the DFT code (1 atoms): 131 s on 8 vCPUs (AMD EPYC).", "rev-vdW-DF2 points that settle a minimum, and its search for lower states, in the DFT code (49 atoms): 574 s on 16 vCPUs (Intel Xeon).", "rev-vdW-DF2 points that settle a saddle, and its search for lower states, in the DFT code (49 atoms): 466 s on 16 vCPUs (Intel Xeon).", "PBEsol scan of a sheet's lattice constant in the DFT code (3 atoms): 12 s on 8 vCPUs (AMD EPYC).", "PBEsol relaxation of a clean slab, 2 runs (48 atoms): 7 to 41 s each on 16 vCPUs (AMD EPYC).", "PBEsol single point of a clean slab, with the search for lower states, in the DFT code (48 atoms): 29 s on 16 vCPUs (AMD EPYC).", "PBEsol states of a free atom in the DFT code (1 atoms): 49 s on 8 vCPUs (AMD EPYC).", "PBEsol points that settle a minimum, and its search for lower states, in the DFT code (49 atoms): 323 s on 16 vCPUs (Intel Xeon).", "PBEsol points that settle a saddle, and its search for lower states, in the DFT code (49 atoms): 246 s on 16 vCPUs (Intel Xeon).", "HSE06+D3(BJ) single point of a clean slab, with the search for lower states, in the DFT code (48 atoms): 26 s on one H100.", "HSE06+D3(BJ) states of a free atom in the DFT code (1 atoms): 73 s on 8 vCPUs (AMD EPYC).", "HSE06+D3(BJ) single point of a clean slab, for its band edges, in the DFT code (48 atoms): 9 s on one H100.", "HSE06+D3(BJ) single points, with the search for lower states, in the DFT code (49 atoms): 1,234 s on 32 vCPUs (AMD EPYC)."]}